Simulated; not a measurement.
{"formula": "Zr5MnZn4", "space_group": "P4/mmm", "property": "relaxed structure and formation energy", "method": {"name": "r²SCAN", "program": "dft", "known_error": "On magnetic metals in our tests, it missed measured formation enthalpies by 0.08 eV per atom and volumes by 2% on average. Its competing phases and elements may have used any of our builds. Put on one zero, their energies agreed within 0.13 meV per atom in nine of ten, but about one magnetic run in fifty ended in another state."}, "notes": ["A learned potential took the relaxation's first steps, and DFT finished it. No distortion of lower symmetry was looked for, except any that an order of spins or orbitals brings, so the crystal may be unstable against one.", "The hull is built from a list of measured and predicted phases of these elements, in the same method. Most of those were relaxed by a learned potential and then loosely by DFT, which in a few left the potential's cell as it was.", "In our tests the cohesive energies of 22 transition metals missed by 0.4 eV per atom on average, and a compound carries its elements' errors in proportion.", "The states at the Fermi level are averaged over about 0.1 eV.", "A label such as Zr1 counts that element's sites, in the structure's order.", "The formation energy is relative to ω-Zr (lower in r²SCAN than its usual form), antiferromagnetic δ-Mn (lower in r²SCAN than its usual form) and hcp Zn.", "Our list of phases has no other structure of this formula, so none was compared.", "r²SCAN can give a metal moments that are too large, or that the real one lacks, and can choose the wrong order."], "caution": "Some of these results are doubtful; see the notes after them.", "structure": {"cell": {"a": 3.316, "c": 16.786}, "sites": [["Zr", "1a", 0, 0, 0], ["Zr", "2g", 0, 0, 0.1988], ["Zr", "2g", 0, 0, 0.3993], ["Mn", "1d", 0.5, 0.5, 0.5], ["Zn", "2h", 0.5, 0.5, 0.0991], ["Zn", "2h", 0.5, 0.5, 0.2978]], "relaxed_in": "r²SCAN", "before_relaxation": {"source": "a calculated one from the Alexandria database", "space_group": "P4/mmm", "cell": {"a": 3.303, "c": 16.67}, "sites": [["Zr", "1a", 0, 0, 0], ["Zr", "2g", 0, 0, 0.2041], ["Zr", "2g", 0, 0, 0.4089], ["Mn", "1d", 0.5, 0.5, 0.5], ["Zn", "2h", 0.5, 0.5, 0.1017], ["Zn", "2h", 0.5, 0.5, 0.3051]]}}, "values": {"formation_energy_eV_per_atom": -0.252, "energy_above_hull_meV_per_atom": 31, "cohesive_energy_eV_per_atom": 4.01, "band_gap_eV": 0.0, "states_at_fermi_level_per_eV_per_atom": 0.49, "unenhanced_sommerfeld_coefficient_mJ_per_K2_per_mol_of_atoms": 1.15, "density_g_per_cm3": 6.95, "volume_Å3_per_atom": 18.46, "magnetic_order": "antiferromagnetic", "kind_of_order_is_decided_in_this_method": false, "net_moment_μB_per_formula_unit": 0.0, "dimensions_of_bonding": 3, "is_polar": false, "nearest_neighbours_Å": {"Zr–Zn": 2.87, "Zr–Mn": 2.89}, "neighbours": {"Zr1": "8 Zn at 2.88 Å and 6 Zr (4 at 3.32 and 2 at 3.34 Å)", "Zr2": "8 Zn (4 at 2.87 and 4 at 2.88 Å) and 6 Zr (4 at 3.32, 1 at 3.34 and 1 at 3.37 Å)", "Zr3": "4 Mn at 2.89 Å, 4 Zn at 2.90 Å and 6 Zr (4 at 3.32, 1 at 3.37 and 1 at 3.38 Å)", "Mn": "8 Zr at 2.89 Å, 4 Mn at 3.32 Å and 2 Zn at 3.39 Å", "Zn1": "8 Zr at 2.88 Å and 6 Zn (4 at 3.32 and 2 at 3.33 Å)", "Zn2": "8 Zr (4 at 2.87 and 4 at 2.90 Å), 5 Zn (4 at 3.32 and 1 at 3.33 Å) and 1 Mn at 3.39 Å"}, "lowest_mixture_of_other_formulas": [{"formula": "ZrZn", "space_group": "Pm-3m", "share_of_atoms": 0.8, "formation_energy_eV_per_atom": -0.322, "structure_is_from": "the Materials Project"}, {"formula": "ZrMn2", "space_group": "P6_3/mmc", "share_of_atoms": 0.15, "formation_energy_eV_per_atom": -0.171, "structure_is_from": "the Materials Project"}, {"formula": "Zr", "share_of_atoms": 0.05}], "energy_above_that_mixture_meV_per_atom": 31}, "notes_on_the_results": {"notes": ["The magnetic order is undecided, since the lowest states are too close to rank with confidence."]}, "run_times": {"relaxation_and_ground_state": ["The learned potential PET-OMat, first guess at the structure, which DFT may not use (10 atoms): 15 s on 4 vCPUs (AMD EPYC).", "r²SCAN single point, 2 runs (10 atoms, spin-polarised): 23 s (50 k-points) and 47 s (288 k-points, light settings) on 4 vCPUs (AMD EPYC).", "r²SCAN relaxation, 2 runs (10 atoms, 256 k-points, spin-polarised): 19 s (5 steps) and 25 s (8 steps) on 16 vCPUs (AMD EPYC).", "r²SCAN single point, 2 runs (10 atoms, spin-polarised, light settings): 16 s (288 k-points) and 23 s (432 k-points) on 4 vCPUs (AMD EPYC).", "r²SCAN single point, 13 runs (spin-polarised): from 10 s (10 atoms, 484 k-points) to 1.9 min (40 atoms, 242 k-points) on 16 vCPUs (AMD EPYC), summing to 8.0 min.", "r²SCAN single point with band energies (40 atoms, 242 k-points, bands at 74 k-points, spin-polarised): 3.4 min on 16 vCPUs (AMD EPYC).", "Together these used 3.4 vCPU-hours."]}}